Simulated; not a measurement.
{"formula": "Mg5CdS6", "space_group": "C2/m", "property": "point defect", "of": {"defect": "Li on Cd's site"}, "method": {"name": "r²SCAN supercell at one k-point, searched from several starting structures in PBEsol, corrected for its size, and set against HSE06's band edges", "program": "VASP 6.6.1, with our DFT code for the band edges and the permittivity, and pydefect 0.10.1 for the correction", "known_error": "Twenty-four acceptors' levels were 0.26 eV from measured ones on average, and mostly too deep; formation energies were 0.5 eV off for Schottky and Frenkel pairs, nearly all in halides, and a like calculation of neutral oxygen vacancies was 0.8 eV off."}, "notes": ["Charges from +1 to −1 were calculated, in a supercell of 48 atoms whose images lie 9.8 Å apart. There, at one mean-value k-point, away from Γ, VASP relaxed nine defect structures with PBEsol, and then, with r²SCAN, the best at each charge that the defect held. A relaxation stops, often at its first step in the second functional, once it is predicted to gain under 4 meV more in the first or 8 meV in the second, and that gain is counted. One that runs out of steps may have up to 50 meV left. The size correction (after Kumagai and Oba) uses a static permittivity of 16.6 to 16.9 by axis.", "The remaining notes are on the crystal's structure and ground state.", "The gap in r²SCAN is typically 20 to 30% too narrow, by our tests."], "values": {"host_band_gap_eV": 3.06, "stable_charges": [1, -1], "transition_levels": [{"charges": "+1/-1", "above_valence_band_eV": 0.16, "below_conduction_band_eV": 2.91}], "formation_energy_with_fermi_level_at_valence_band_top_eV": {"+1": 0.62, "-1": 0.94}, "formation_energy_with_fermi_level_in_mid_gap_eV": -0.59, "growth_for_these_energies": {"favours_the_defect": "most", "chemical_potentials_from_elements_at_0_K_eV": {"Li": -2.27, "Cd": -1.62}, "in_equilibrium_with": ["the phases into which the crystal would decompose, in its place", "elemental S", "solid CdS from the Materials Project", "solid Li₂S from the Materials Project"]}}, "structure": {"cell": {"a": 6.436, "b": 11.143, "c": 6.434, "beta": 109.52}, "sites": [["Mg", "2a", 0, 0, 0], ["Mg", "4g", 0, 0.3349, 0], ["Mg", "4h", 0, 0.1674, 0.5], ["Cd", "2d", 0, 0.5, 0.5], ["S", "4i", 0.244, 0, 0.7561], ["S", "8j", 0.2448, 0.1704, 0.2466]], "relaxed_in": "r²SCAN", "starting_structure": "a calculated one from the Alexandria database"}, "ground_state": {"method": "r²SCAN", "program": "our DFT code", "energy_above_hull_meV_per_atom": 26, "magnetic_order": "none"}, "notes_on_the_results": {"notes": ["Aligned by the mean electrostatic potential, HSE06's valence-band top lies 0.42 eV below r²SCAN's, and its conduction-band bottom 0.03 eV above r²SCAN's, whose gap is 2.62 eV with the supercell's settings. Unless it is said below, a deep level stays put while those edges move, so its depth changes by that edge's shift.", "The level (+1/−1) takes more than one electron at once (negative U), and there the charge 0 lies 0.13 eV higher by a hydrogen-like estimate.", "At a charge of −1, it has 6 S at 2.67 Å, where Cd had 6 S at 2.68 Å. At a charge of +1, it has 6 S at 2.42 to 2.78 Å, where Cd had 6 S at 2.68 Å, and lies 0.4 Å off the site, and 2 S atoms have moved 0.8 Å towards the defect's site, and two S have formed a bond of 2.16 Å.", "These energies put the crystal 26 meV per atom above its competing phases of other formulas, which is within the functional's error, so it is taken as level with them, which narrows the chemical potentials' range or fixes them.", "With the Fermi level less than 2.13 eV below the conduction-band bottom its energy is below zero, so it would form until it had pushed the Fermi level back.", "The level (+1/−1) lies inside r²SCAN's own valence band, and would leave the gap if it moved with that edge to HSE06's. This Li has no valence electron left to give once the defect's charge is −1, so at +1 the further holes are on the host's atoms. Only the nearest neighbours are listed, so longer bonds may be left out. HSE06 often makes so wide a gap too narrow, by a few tenths of an eV or, in the widest, by over 2 eV, so levels may lie further from one edge or both than is given, and one just inside the true gap may be missed. The edges' error also passes into the formation energies of charged states, and of those with a shallow or localised carrier."]}, "run_times": {"this_property": ["Our DFT code, r²SCAN single point (12 atoms, 36 k-points): 10 s on 4 vCPUs (AMD EPYC).", "Our DFT code, HSE06 single point with band energies (12 atoms, 36 k-points, bands at 3 k-points): 44 s on 16 vCPUs (AMD EPYC).", "Our DFT code, r²SCAN single point with band energies (12 atoms, 100 k-points, bands at 4 k-points): 17 s on 4 vCPUs (AMD EPYC).", "Our DFT code, r²SCAN DFPT Γ-point phonons, permittivity and Born charges with their ground state (12 atoms, 80 k-points, further k-points of its own for the field's response): 46 s on 16 vCPUs (AMD EPYC).", "pydefect, finite-size charge corrections, 12 runs: 2 to 3 s each on 4 vCPUs (AMD EPYC), summing to 29 s.", "Its runs, timed or not, include those on the perfect crystal, and any on an element, but not those behind its hull of competing phases."]}}